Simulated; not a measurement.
{"formula": "Fe4Ni5Pt4", "space_group": "I4/m", "property": "magnetic ground state among collinear orders", "method": {"name": "r²SCAN", "program": "dft", "known_error": "On metals of V to Ni other than oxides and halides in our tests, it told rightly whether a magnet has a net moment or is an antiferromagnet in 82 of 96, made strong magnets' net moments 14% too large on average, and gave moments to 13 of 22 that have no magnetic order. Its competing phases and elements may have used any of our builds. Put on one zero, their energies agreed within 0.13 meV per atom in nine of ten, but about one magnetic run in fifty ended in another state."}, "notes": ["The moments are spins alone, and a site's is that within a sphere whose radius is about 0.4 of its atom's shortest bond.", "A label such as Ni1 counts that element's sites, in the structure's order.", "The values with spin–orbit coupling rest on a further run, with no atom moved and the spins started along c. All the others leave it out.", "Moments that are too large can reverse the polarisation's sign, as they do in iron.", "r²SCAN puts the magnetic metals Cr, Fe and Co too low in energy beside many of their compounds, so one that has been made can seem unstable, most of all where that element is among its competing phases.", "In our tests r²SCAN made most magnetic metals' net moments too large, a few by over half. A weak moment can be several times too large, and even a large one may not be real."], "caution": "Some of these results are doubtful; see the notes after them.", "values": {"magnetic_order": "ferromagnetic", "kind_of_order_is_decided_in_this_method": true, "net_moment_μB_per_formula_unit": 17.91, "magnetisation_T": 1.27, "site_moments_μB": {"Fe": 3.27, "Ni1": 0.85, "Ni2": 0.83, "Pt": 0.37}, "spin_polarisation_at_fermi_level_percent": -41, "with_spin_orbit": {"sizes_of_spin_moments_μB": {"Fe": 3.26, "Ni": 0.83, "Pt": 0.36}, "net_spin_moment_μB_per_formula_unit": 17.84}, "without_it_on_the_same_k_points": {"sizes_of_spin_moments_μB": {"Fe": 3.27, "Ni": 0.83, "Pt": 0.37}, "net_spin_moment_μB_per_formula_unit": 17.92}, "list_of_orders": [{"order": "parallel spins", "energy_meV_per_magnetic_atom": 0}, {"order": "spins opposed in half of the Fe–Fe pairs at 2.85 Å, none at 3.49 Å and none at 3.71 Å", "energy_meV_per_magnetic_atom": 43}, {"order": "spins opposed in all of the Fe–Fe pairs at 2.85 Å, none at 3.49 Å and none at 3.71 Å", "energy_meV_per_magnetic_atom": 83}, {"order": "spins opposed in none of the Fe–Fe pairs at 2.85 Å, half at 3.49 Å and none at 3.71 Å", "energy_meV_per_magnetic_atom": 87}]}, "structure": {"cell": {"a": 9.427, "c": 3.713}, "sites": [["Fe", "8h", 0.139, 0.2217, 0], ["Ni", "2a", 0, 0, 0], ["Ni", "8h", 0.319, 0.4555, 0], ["Pt", "8h", 0.0909, 0.6273, 0]], "relaxed_in": "r²SCAN", "starting_structure": "a calculated one from the Alexandria database"}, "ground_state": {"method": "r²SCAN", "program": "dft", "energy_above_hull_meV_per_atom": 60}, "notes_on_the_results": {"notes": ["By their coarse meshes of k-points, the list's energies can be several meV off.", "The polarisation is averaged over about 0.1 eV, and is negative since it favours the minority spin.", "This is the lowest state found from 12 collinear starts. The list's distances and energies, per Fe or Ni atom, are from rougher runs with fewer k-points, on the structure relaxed from parallel spins. With the two compared states relaxed and with the full k-points, the best other state lies 42 meV per Fe or Ni atom higher. The list leaves out further states, from +100 up."]}}